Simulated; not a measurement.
{"fragment": "SiBr", "formula": "SiBr", "covered_by": "Si*, 16 in the cell, or 14.3 a nm²", "face": "Mo(110)", "about": "Part of a network of reactions for the thermal atomic layer deposition of Mo on itself. The slab was cut from the crystal at rev-vdW-DF2's lattice (a = 3.149 Å), and is 6.7 Å thick, with its lowest 50% of atoms held. In rev-vdW-DF2's tests of this slab with Cl, CO and an adatom, a finer k-mesh than the energies' moved an energy of adsorption by up to 0.03 eV (1.5%), a wider cell (where the site was the same) by 0.02 eV (0.8%), and more held layers by 0.02 eV (0.9%), where the percentages are of those energies' mean size. ", "method": "Plane-wave PAW DFT in our DFT code. rev-vdW-DF2 made the structures and vibrations, from starts that learned potentials proposed, and r²SCAN+rVV10, optB88-vdW and RPBE are single points on those structures. optB88-vdW is close kin to rev-vdW-DF2, so their agreement shows little. RPBE has no dispersion, so it binds large fragments too weakly, to the slab and to each other. A star marks what is adsorbed. Energies are electronic, with no zero-point energy unless they say so. PET-MAD ran with D3 dispersion. The slab is Mo64, with its lowest 32 atoms held, in a cell of 1.12 nm² by 25 Å, with a dipole correction. Its k-mesh is 2×2 shifted for structures and 3×3 for energies, which are extrapolated from a Gaussian smearing of 0.2 eV. Each energy had a search for lower electronic states. rev-vdW-DF2's also tested for a magnet, and the other methods have spin only where it found one. In a bond or a structure the slab's atoms are marked (s) and the layer's (l), and z is from the slab's highest atom under the layer alone. Atoms count as bonded within 1.22 times the sum of their covalent radii plus 0.1 Å, and hollows of different stacking aren't told apart. Wavenumbers are with the slab held still, so by the reduced mass the stretch of a bond to one of its atoms is too low, by up to about half where that atom is much the lighter. The layer is held still too, so the stretch of a heavy atom's bond to one of its light atoms can be several times too low. The layer serves as the surface. Its atoms stay near their places in the lowest arrangement found in which all touch the slab, and none of the slab's moves by over about 1.8 Å. Each energy is taken against that layer alone. Whatever the equation names is added to the whole layer. Whether such a layer would form, or last at a process's temperature, isn't tested here.", "the_layer_alone_in_rev-vdW-DF2": {"copies_by_their_bonds": {"Si to 3 Mo": 9, "Si to 4 Mo": 5, "Si to 2 Mo": 2}, "contacts_of_bonding_length_between_copies": {"Si–Si": 26}}, "known_errors": ["Against 9 binding energies of H, O and small molecules on Ru, Rh and Ir, derived from measurements, the mean absolute error was 0.33 eV (29% of the mean size) in rev-vdW-DF2, 0.49 (43%) in r²SCAN+rVV10, 0.33 (29%) in optB88-vdW and 0.29 (25%) in RPBE. In rev-vdW-DF2, all of them were too strong. RPBE's error is mostly that of NH₃ and two alkanes, which it binds too weakly or not at all. In rev-vdW-DF2, 7 differences between them of over 0.2 eV (0.61 on average) were 25% off, and 100% had the right sign. So rev-vdW-DF2 missed our pass mark (0.2 eV and 25%, with differences under 50% off and 85% right in sign). Trends between faces are barely tested. No measured case had a halogen, a precursor or a large ligand, or was on Mo or a compound.", "That check is of clean faces. Among spectators only two values were checked, water's binding among O on Ru and CO's barrier to burning among O on Rh (with 0.44 of a layer, against the measured 0.5), and the mean absolute error was 0.18 eV (20% of the mean size) in rev-vdW-DF2, 0.33 (37%) in r²SCAN+rVV10, 0.18 (21%) in optB88-vdW and 0.27 (30%) in RPBE. These are too few for a pass.", "A lower arrangement may exist. A fragment that is no step's reactant has seldom had such a start.", "Of 161 random states and tops on covered faces, a search twice as long from another seed found one lower by over 0.1 eV for 29 (18%), by 1.12 eV at most, and only a higher one for 25. It found one for 1 of the 2 that had none.", "In 14 random cases with no spin in the narrower cells, VASP's r²SCAN+rVV10 gave the saddles' heights over their two ends within 0.008 eV of this program's on average (1.0% of their mean size), and 0.04 eV at worst."], "search": "The learned potential PET-MAD relaxed 40 starts, and then 16 changes to the lowest. Another learned potential relaxed the lowest again, with more starts. DFT relaxed 5 of the proposed structures.", "reaction": "SiH4(g) + HBr(g) → SiBr* + 2.5 H2(g)", "its_energy_eV": {"covered": {"rev-vdW-DF2": -1.24, "r²SCAN+rVV10": -1.34, "optB88-vdW": -1.12, "RPBE": -0.83, "range": "0.51 eV, 45% of their mean size (0.22 eV without RPBE)", "signs": "agree"}, "clean": {"rev-vdW-DF2": -2.5, "r²SCAN+rVV10": -2.65, "optB88-vdW": -2.44, "RPBE": -2.08}}, "rise_from_the_clean_face_eV": {"rev-vdW-DF2": 1.26, "r²SCAN+rVV10": 1.31, "optB88-vdW": 1.32, "RPBE": 1.26, "range": "0.06 eV, 5% of their mean size (0.06 eV without RPBE)", "signs": "agree"}, "in_rev-vdW-DF2": {"bonded": "Si to 3 Si", "bonded_on_the_clean_face": "Si to 4 Mo", "bonds_to_the_slab_Å": {"Si1–Si(l)": [2.34, 2.34, 2.37]}, "own_bonds_Å": {"Si1–Br2": 2.24}, "bader_charge_e": 0.03, "bader_charges_e": {"Si1": 0.66, "Br2": -0.63}, "work_function_eV": {"the_layer_alone": 4.97, "with_it": 4.92}, "wavenumbers_cm-1": "35 37 129 236 305 466", "structure_Å": "Si1 0.00 0.00 3.27; Br2 -0.03 0.02 5.51; Si(l) 0.44 1.73 1.77; Si(l) 1.46 -1.20 1.86; Si(l) -1.53 -1.06 1.85"}, "run_times": ["a search for a fragment's layers with the learned potential PET-MAD (89 atoms): 1,412 s on 16 vCPUs (AMD EPYC).", "anneals by molecular dynamics, and relaxations with a learned potential, and not DFT (80 atoms): 109 s on one shared H100.", "relaxations with a learned potential, and not DFT, 2 runs (80 to 82 atoms): 2 to 5 s each on one shared H100.", "rev-vdW-DF2 relaxation of a slab in our DFT code, 10 runs (80 to 82 atoms): 53 to 196 s each on 16 vCPUs (AMD EPYC, Intel Xeon).", "rev-vdW-DF2 single point on a slab in our DFT code, with a search for lower electronic states, 5 runs (80 to 82 atoms): 26 to 1,175 s each on 16 vCPUs (AMD EPYC, Intel Xeon).", "a search for a fragment's poses with the learned potential PET-MAD (82 atoms): 153 s on 16 vCPUs (AMD EPYC).", "r²SCAN+rVV10 single point on a slab in our DFT code, with a search for lower electronic states, 2 runs (80 to 82 atoms): 153 to 474 s each on 16 vCPUs (AMD EPYC, Intel Xeon).", "optB88-vdW single point on a slab in our DFT code, with a search for lower electronic states, 2 runs (80 to 82 atoms): 47 to 64 s each on 16 vCPUs (AMD EPYC).", "RPBE single point on a slab in our DFT code, with a search for lower electronic states, 2 runs (80 to 82 atoms): 54 to 78 s each on 16 vCPUs (AMD EPYC, Intel Xeon).", "rev-vdW-DF2 force constants of an adsorbate by finite differences in our DFT code (82 atoms): 184 s on 16 vCPUs (AMD EPYC)."]}